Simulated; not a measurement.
{"formula": "Ho2Mo2C3", "space_group": "C2/m", "property": "orbital make-up of the electronic states", "method": {"name": "r²SCAN, with Löwdin's projections of the states", "program": "our DFT code", "known_error": "In our tests on 61 crystals, our DFT code and VASP agreed within 0.05 eV on a centre and 1 point on a share nine times in ten, but another choice of orbitals often changes a share by 10 to 60% of itself, and typically moves a centre by 0.1 eV, or by 0.3 for an early metal's d and 0.7 for a metal's p."}, "notes": ["Our DFT code projects the states on free atoms' orbitals, made orthogonal by Löwdin's method, and our own script averages over energy, so counts and shares are approximate.", "A shell's centre is the mean energy of the middle 80% of its filled states, over all its element's atoms, and its marks are the means around their 10% and 90% points. Its count includes its share of the bonds, so a formally empty shell has one too.", "Energies are from the Fermi level, and states are counted down to −17 eV. A shell may have gaps between its marks, so its centre is a mean and needn't be a level. Weight in a distant band can pull a mark far out, and the centre too.", "Densities of states are of both spins, and are converged to about 5%, except beside narrow peaks and in dips. Those at the Fermi level are averaged over about 0.1 eV, so beside a steep edge they take in its tail.", "The rest of the states lies in shells that aren't named, such as most elements' outer s, or in no orbital, as between the atoms. Most metals' empty p shells aren't projected on, so their neighbours' counts and shares take in part of that weight.", "The d shell of Ho is wide enough to take in part of the neighbours' states, so its weight in the filled states and at the Fermi level can be too high.", "The remaining notes are on the crystal's structure and ground state.", "Ho is calculated as trivalent, with its 4f electrons held in the core, so their moment and levels are left out. Its PAW file is pslibrary's, regenerated with an added f projector that was set by agreement with VASP."], "structure": {"cell": {"a": 11.26, "b": 3.376, "c": 5.662, "beta": 107.89}, "sites": [["Ho", "4i", 0.3862, 0, 0.6799], ["Mo", "4i", 0.1499, 0, 0.8743], ["C", "2a", 0, 0, 0], ["C", "4i", 0.2719, 0, 0.2426]], "relaxed_in": "r²SCAN", "starting_structure": "a calculated one from the Materials Project"}, "values": {"filled_shells": {"Ho 5d": {"electrons_per_atom": 2.0, "centre_eV": null, "lower_mark_eV": null, "upper_mark_eV": -0.6}, "Mo 4d": {"electrons_per_atom": 5.0, "centre_eV": -3.36, "lower_mark_eV": null, "upper_mark_eV": -0.8}, "C 2p": {"electrons_per_atom": 3.2, "centre_eV": -3.69, "lower_mark_eV": -5.3, "upper_mark_eV": -1.7}}, "states_at_the_fermi_level_per_eV_per_atom": 0.36, "mean_states_per_eV_per_atom_in_ranges_from_the_fermi_level": {"−1.5 to 0 eV": 0.5, "−0.3 to 0 eV": 0.36, "0 to 0.3 eV": 0.3, "0 to 1.5 eV": 0.4}, "shares_at_the_fermi_level_percent": {"Mo 4d": 52, "Ho 5d": 28, "C 2p": 15, "the rest": 5}, "states_at_the_fermi_level_per_eV_per_atom_of_its_element": {"Ho 5d": 0.36, "Mo 4d": 0.67, "C 2p": 0.13}}, "ground_state": {"method": "r²SCAN", "program": "our DFT code", "energy_above_hull_meV_per_atom": 31, "magnetic_order_without_4f_moments": "none"}, "notes_on_the_results": {"notes": ["Part of Ho 5d lies far down, among the s bands, which pull its lower mark down to −9.5 eV, and can pull its centre too, which comes out at −3.10 eV, so neither is given as a value.", "Part of Mo 4d lies far down, among the s bands, which pull its lower mark down to −7.9 eV, so that isn't given as a value.", "Within 1.5 eV of the Fermi level the density of states, per eV and atom and averaged over about 0.1 eV, is highest (0.81) at −1.30 eV. It stays above half of that from −1.78 to −0.63 eV, which reaches beyond those 1.5 eV. Within 1.5 eV of the Fermi level it is lowest (0.26) at −0.40 eV.", "The remaining notes are on the crystal's structure and ground state.", "The crystal lies 31 meV per atom above another structure of this formula, a measured one (COD 1521828) in space group C2/m too but with its atoms arranged differently."]}, "run_times": {"this_property": ["Our DFT code, r²SCAN single point with density of states (7 atoms, 847 k-points, 4,800-point k-mesh for the density of states): 37 s on 16 vCPUs (AMD EPYC)."]}}